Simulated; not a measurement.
{"formula": "PdCuGa2", "space_group": "P4/mmm", "property": "electric field gradients and quadrupole couplings", "method": {"name": "r²SCAN", "program": "our DFT code", "known_error": "In our tests on 74 crystals, 83 quadrupole couplings of various elements lay typically 10% from the measured ones, and within 25% four times in five, though small ones can be far off."}, "notes": ["The gradients are for atoms at rest. Vzz is the tensor's principal value of largest size. A coupling is the size of eQVzz/h, for the isotope's tabulated quadrupole moment Q (Stone, IAEA, INDC(NDS)-0833, 2021).", "The gradient at Pd is what is left of large parts that cancel. In our repeats of gradients over 0.3 × 10²¹ V/m² that passed our other checks, our DFT code's and VASP's sizes differed by over a quarter at 3 of 36 sites of Pd and 12 of 55 of Pt."], "caution": "Some of these results are doubtful; see the notes after them.", "structure": {"cell": {"a": 3.115, "c": 5.749}, "sites": [["Pd", "1a", 0, 0, 0], ["Cu", "1b", 0, 0, 0.5], ["Ga", "2h", 0.5, 0.5, 0.2585]], "relaxed_in": "r²SCAN", "starting_structure": "a calculated one from the Alexandria database"}, "values": {"sites": {"Pd": {"Vzz_1e21_V_per_m2": -1.34, "asymmetry": 0.0, "isotope": "105Pd", "quadrupole_coupling_size_MHz": 21.3, "highest_NQR_line_MHz": 6.4}, "Cu": {"Vzz_1e21_V_per_m2": -2.05, "asymmetry": 0.0, "Vzz_axis": "along c (towards a neighbouring Pd)", "isotope": "63Cu", "quadrupole_coupling_size_MHz": 10.9, "highest_NQR_line_MHz": 5.44}, "Ga": {"Vzz_1e21_V_per_m2": -0.89, "asymmetry": 0.0, "isotope": "69Ga", "quadrupole_coupling_size_MHz": 3.68, "highest_NQR_line_MHz": 1.84}}}, "ground_state": {"method": "r²SCAN", "program": "our DFT code", "energy_above_hull_meV_per_atom": 98, "magnetic_order": "none"}, "notes_on_the_results": {"notes": ["By Löwdin's projections, Cu's d orbitals hold 9.72 electrons, and dxy + dx²−y² − (dxz + dyz)/2 − dz² is −0.01, with z along the axis of Vzz. These counts move charge from anions to cations, so they compare only between sites with like neighbours, and to about 0.03 electron. A positive imbalance makes Vzz more positive, but uneven p orbitals, which aren't counted, often outweigh it.", "At Pd and Ga, a coarser mesh of k-points may change the gradient by up to a quarter, or by 0.04 × 10²¹ V/m² where it is small."]}, "run_times": {"this_property": ["Our DFT code, r²SCAN single point with electric field gradients (4 atoms, 17,500 k-points): 14 s on 16 vCPUs (AMD EPYC).", "Our DFT code, r²SCAN single point with electric field gradients (4 atoms, 6,760 k-points): 41 s on 4 vCPUs (Intel Xeon).", "Our DFT code, r²SCAN single point (4 atoms, 3,600 k-points): 38 s on 4 vCPUs (Intel Xeon).", "Together these used 9.0 vCPU-minutes."]}}